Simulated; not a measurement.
{"formula": "BaCuSn4", "space_group": "Cmcm", "property": "optical response and colour of a metal", "method": {"name": "r²SCAN", "program": "dft", "known_error": "In our tests on 21 metals, its reflectance near 633 nm missed the measured one by 4 percentage points in the median, but by 19 to 28 in copper, TiN and AuAl₂, and in an earlier test by 38 in VN."}, "notes": ["The spectrum is that of independent particles, without local fields or spin–orbit coupling. The free electrons' damping isn't calculated, but taken as 0.1 eV. The transitions between bands are smeared by 0.1 eV, and their lifetimes, which would smooth peaks and dips, are left out.", "A reflectance is a flat surface's at normal incidence, and the colour is that of its mirror reflection in daylight. They and ε are means over polarisations. The film is free-standing and has that mean ε, and the sunlight is AM1.5G. The sphere is far smaller than the wavelength, and a value for a range is a mean over photon energy.", "The lowest plasmon is taken as the first energy at which ε₁ rises through zero with an ε₂ under 2, or under 5 if that zero is sharp. The strongest peak of energy loss can lie far higher. Over 8 eV ε₁ often grazes zero, so the plasmon can be many eV wide, and another zero could have counted. Its energy hasn't been tested against measurement.", "The remaining notes are on the crystal's structure and ground state.", "r²SCAN puts grey tin, the reference for Sn, about 0.1 eV per atom too far below white tin, the metal (against the real difference in Mehl et al., arXiv:2010.07168). So a metal's formation energy can be about 0.1 eV too high for each Sn atom, as our fit to measured intermetallics also finds, with a wide scatter. That changes its energy above the hull only where elemental Sn is a competing phase."], "values": {"unscreened_plasma_energy_of_free_electrons_eV": 4.71, "least_unscreened_plasma_energy_over_polarisations_eV": 4.51, "polarisation_of_plasmon_and_onset": "none, as they are those of the mean ε", "lowest_plasmon_eV": 12.07, "interband_onset_eV": null, "reflectance_percent": {"450 nm": 67, "550 nm": 69, "633 nm": 71, "650 nm": 71}, "permittivity_at_633_nm": {"ε1": -15, "ε2": 20}, "interband_ε2": {"0.5 eV": 147, "0.75 eV": 81, "1 eV": 54, "1.25 eV": 38, "1.5 eV": 28, "2 eV": 19, "3 eV": 11, "5 eV": 5.2}, "plasmonic_quality_−ε1/ε2_at_633_nm": 0.75, "colour_CIELAB": {"L*": 86, "a*": 1, "b*": 2, "C*": 2}, "sunlight_absorbed_by_an_opaque_piece_percent": 27, "daylight_through_a_10_nm_film_percent": 22, "width_of_hyperbolic_range_eV": 0.0, "absorption_of_a_small_sphere_in_water_um2_per_um3": {"400 to 700 nm": 14, "700 to 1350 nm": 3.1}, "mean_interband_ε2_from_800_to_2500_nm": 62}, "structure": {"cell": {"a": 4.625, "b": 19.162, "c": 7.269}, "sites": [["Ba", "4c", 0, 0.3857, 0.25], ["Cu", "4c", 0, 0.7125, 0.25], ["Sn", "4a", 0, 0, 0], ["Sn", "4c", 0, 0.5728, 0.25], ["Sn", "8f", 0, 0.1925, 0.0451]], "relaxed_in": "r²SCAN", "starting_structure": "a calculated one from the Alexandria database"}, "ground_state": {"method": "r²SCAN", "program": "dft", "energy_above_hull_meV_per_atom": 99, "magnetic_order": "none"}, "notes_on_the_results": {"notes": ["The free electrons' plasma energy is 4.71 eV (4.8 along a, 4.9 along b and 4.5 along c). With the transitions between bands, the lowest plasmon lies at 12.07 eV, where the mean ε₁ rises through zero and ε₂, with the free electrons' part, is 0.41.", "The mean ε₂ of the transitions between bands is already over 1 at 0.3 eV, the lowest energy that is looked at, so no onset is given. A clear window, in which it stays under 1 just above the plasmon, is looked for only where the plasmon lies under 5 eV.", "At 633 nm, by axis, ε is −19 + 19i along a, −16 + 19i along b and −9.5 + 21i along c. Depending on the polarisation, it reflects 75% along a, 72% along b and 64% along c, a contrast of 11 points.", "The absorption of a small sphere of it in water has no strong, clear peak between 0.5 and 5 eV, but rises to 99 μm² per μm³ by 5 eV. The sphere's plasmon needs ε₁ near −3.5 and a small ε₂."]}, "run_times": {"this_property": ["r²SCAN single point with independent-particle optics (12 atoms, 200 k-points, 100-point k-mesh for the optics, 185 bands, k·p interpolation between the k-points): 4.4 min on 4 vCPUs (Intel Xeon)."]}}